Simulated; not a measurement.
{"formula": "Y2Co3Si", "space_group": "P6_3/mmc", "property": "plasma frequency and Fermi velocity", "method": {"name": "r²SCAN", "program": "The DFT code and BoltzTraP2 26.3.1", "known_error": "In our tests on 28 metals, its plasma frequencies missed the measured ones by 13% in the median and were mostly too high, most of all in the magnets Fe and FeSn, at 1.7 and 2.6 times the measured."}, "notes": ["BoltzTraP2 interpolated the bands from 105 irreducible k-points. The sums over the Fermi surface are at 300 K, without spin–orbit coupling. The plasma frequency is Drude's, unscreened. All electrons are taken to have one mean free path λ, which isn't calculated. Correlations that make electrons heavier are left out.", "These are the figures of the magnetic order that is given, and can change much with that order.", "The remaining notes are on the crystal's structure and ground state.", "r²SCAN puts the magnetic metals Cr, Fe and Co too low in energy beside many of their compounds, so one that has been made can seem unstable, most of all where that element is among its competing phases.", "r²SCAN can give a metal moments that are too large, or that the real one lacks, and can choose the wrong order."], "caution": "The crystal's structure or ground state is in some doubt; see the notes after the results.", "structure": {"cell": {"a": 5.124, "c": 8.433}, "sites": [["Y", "4f", "1/3", "2/3", 0.0675], ["Co", "6h", 0.8283, 0.6566, 0.25], ["Si", "2a", 0, 0, 0]], "relaxed_in": "r²SCAN", "starting_structure": "a calculated one from the Alexandria database"}, "values": {"plasma_frequency_eV": 2.49, "rms_fermi_velocity_1e5_m_per_s": 2.72, "resistivity_times_mean_free_path_1e-16_ohm_m2": 24.3, "lowest_plasma_frequency_eV": 2.11, "highest_plasma_frequency_eV": 3.12, "resistivity_times_mean_free_path_along_best_axis_1e-16_ohm_m2": 18.5, "resistivity_times_mean_free_path_along_worst_axis_1e-16_ohm_m2": 28.9, "spin_polarisation_of_current_percent": 8}, "ground_state": {"method": "r²SCAN", "program": "dft", "energy_above_hull_meV_per_atom": 88, "magnetic_order": "ferromagnetic", "kind_of_order_is_decided_in_this_method": false}, "notes_on_the_results": {"notes": ["The plasma frequency is 2.11 eV in the ab plane and 3.12 along c, with a root mean square of 2.49.", "The resistivity times λ is 28.9 × 10⁻¹⁶ Ω m² in the ab plane and 18.5 along c, with a harmonic mean of 24.3.", "The mean plasma frequency is 1.83 eV for the majority spin and 1.69 eV for the minority spin, which add in squares. In these sums the two spins have 0.27 and 0.24 states per eV and atom, with root-mean-square velocities of 2.73 and 2.69 × 10⁵ m/s. With one relaxation time, the current's spin polarisation is 8%, in favour of the majority spin.", "The remaining notes are on the crystal's structure and ground state.", "The magnetic order is undecided, since the lowest states are too close to rank with confidence."]}, "run_times": {"this_property": ["r²SCAN single point with band energies, 3 runs (12 atoms, 600 k-points, spin-polarised): from 19 s (bands at 48 k-points) to 41 s (bands at 320 k-points) on 16 vCPUs (Intel Xeon), summing to 94 s.", "BoltzTraP2, band interpolation and Boltzmann transport, 2 runs (12 atoms, 15 bands): 4 s (48 irreducible k-points) and 5 s (105 irreducible k-points) on 4 vCPUs (Intel Xeon).", "Together these used 26 vCPU-minutes."]}}